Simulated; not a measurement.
{"formula": "K3ScU2Se6", "space_group": "C2/m", "property": "band gap", "method": {"name": "HSE06, without phonons or spin–orbit coupling", "program": "dft", "known_error": "We have no test on such magnets, and in our tests on four magnetic dioxides of actinides HSE06 missed the measured gap by 0.3 eV on average."}, "notes": ["HSE06 with spin–orbit coupling isn't set up here for magnets.", "Spin–orbit coupling, which is left out, splits a partly filled f shell, and may change this gap markedly.", "Coordinates of k are in the reciprocal axes of the conventional cell.", "The remaining notes are on the crystal's structure and ground state.", "A partly filled 5f shell has several states in r²SCAN, and a calculation can end in one that is up to 0.1 eV per atom above the lowest, with another gap and another ranking of the magnetic orders.", "The ground state's moments on uranium are the spins alone, without the orbital moments that spin–orbit coupling brings. The real moments on uranium, and their order, may be quite different, or they may vanish.", "r²SCAN puts the filled 5f levels of uranium too high and the empty ones too low, so the real gap may be much wider than r²SCAN's.", "r²SCAN+rVV10 can choose the wrong magnetic order, or give one to a crystal that really has none."], "caution": "The crystal's structure or ground state is in some doubt; see the notes after the results.", "values": {"band_gap_eV": 0.89, "gap_type": "direct", "valence_top_at": "zone-boundary point k = (0, 1, 0)", "conduction_bottom_at": "zone-boundary point k = (0, 1, 0)", "least_direct_gap_eV": 0.89, "band_gap_with_spin_orbit_eV": null}, "structure": {"cell": {"a": 7.264, "b": 12.597, "c": 7.946, "beta": 107.81}, "sites": [["K", "2a", 0, 0, 0], ["K", "4g", 0, 0.3303, 0], ["Sc", "2d", 0, 0.5, 0.5], ["U", "4h", 0, 0.1665, 0.5], ["Se", "4i", 0.254, 0, 0.7082], ["Se", "8j", 0.2272, 0.3421, 0.7076]], "relaxed_in": "r²SCAN+rVV10", "starting_structure": "a calculated one from the Alexandria database"}, "ground_state": {"method": "r²SCAN+rVV10", "program": "dft", "energy_above_hull_meV_per_atom": 11, "band_gap_eV": 0.12, "band_gap_with_spin_orbit_eV": 0.0, "magnetic_order": "ferromagnetic", "kind_of_order_is_decided_in_this_method": false}, "notes_on_the_results": {"notes": ["Both edges belong to the majority spin.", "The valence bands are as high at Γ, to within 0.01 eV.", "The remaining notes are on the crystal's structure and ground state.", "The magnetic order is undecided, since an order that lay near or below parallel spins in rougher runs has no final run on this structure."]}, "run_times": {"this_property": ["HSE06 single point with band energies, 3 runs (12 atoms, 3×3×3 k-mesh, spin-polarised): from 24 min (bands at 7 k-points) to 49 min (bands at 8 k-points) on 16 vCPUs, summing to 1.9 h.", "PBEsol+U single point, 2 runs (12 atoms, 8 k-points, spin-polarised): 12 s to 6.1 min each on 4 vCPUs.", "PBEsol+U search for the lowest filling of the orbitals (12 atoms, 8 k-points, spin-polarised, light settings): 4.6 min on 4 vCPUs (Intel Xeon).", "Together these used 31 vCPU-hours."]}}